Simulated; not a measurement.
{"formula": "K5NaI6", "space_group": "C2/m", "property": "relaxed structure and formation energy", "method": {"name": "r²SCAN+rVV10", "program": "our DFT code"}, "notes": ["A learned potential took the relaxation's first steps, and DFT finished it. No distortion of lower symmetry was looked for, except any that an order of spins or orbitals brings, so the crystal may be unstable against one.", "The values with spin–orbit coupling rest on a further run, with no atom moved. All the others leave it out. In our tests on six compounds, our DFT code and VASP differed by 0.01 eV per atom on average in the coupling's effect on the formation energy.", "The hull is built from a list of measured and predicted phases of these elements, in the same method. Most of those were relaxed by a learned potential and then loosely by DFT, which in a few left the potential's cell as it was.", "A label such as K1 counts that element's sites, in the structure's order.", "The formation energy is relative to bcc K, bcc Na and solid I₂.", "Our list of phases has no other structure of this formula, so none was compared.", "The gap of a halide in r²SCAN+rVV10 is typically 25 to 35% too narrow, by our tests.", "With spin–orbit coupling a gap in r²SCAN+rVV10 is usually too narrow, so it needn't be nearer the real one than the gap without."], "values": {"formation_energy_eV_per_atom": -1.649, "energy_above_hull_meV_per_atom": 8, "cohesive_energy_eV_per_atom": 2.85, "band_gap_eV": 4.49, "gap_is_direct": true, "least_direct_gap_eV": 4.49, "density_g_per_cm3": 3.29, "volume_Å3_per_atom": 41.23, "magnetic_order": "none", "formation_energy_with_spin_orbit_eV_per_atom": -1.634, "band_gap_with_spin_orbit_eV": 4.17, "least_direct_gap_with_spin_orbit_eV": 4.17, "dimensions_of_bonding": 3, "is_polar": false, "nearest_neighbours_Å": {"Na–I": 3.31, "K–I": 3.45}, "neighbours": {"K1": "6 I (4 at 3.45 and 2 at 3.59 Å) [KI₆ octahedron, angles 85 to 95°]", "K2": "6 I (2 at 3.45, 2 at 3.48 and 2 at 3.55 Å) [KI₆ octahedron, angles 85 to 93°]", "K3": "6 I (2 at 3.46 and 4 at 3.47 Å) [KI₆ octahedron, angles 85 to 92°]", "Na": "6 I (4 at 3.31 and 2 at 3.32 Å) [NaI₆ octahedron]", "I1": "1 Na at 3.32 Å and 5 K (2 at 3.46, 2 at 3.48 and 1 at 3.59 Å)", "I2": "1 Na at 3.31 Å and 5 K (2 at 3.45, 2 at 3.47 and 1 at 3.55 Å)"}, "lowest_mixture_of_other_formulas": [{"formula": "KI", "space_group": "Fm-3m", "share_of_atoms": 0.833, "formation_energy_eV_per_atom": -1.693, "structure_is_from": "the Materials Project"}, {"formula": "NaI", "space_group": "Fm-3m", "share_of_atoms": 0.167, "formation_energy_eV_per_atom": -1.472, "structure_is_from": "the Materials Project"}], "energy_above_that_mixture_meV_per_atom": 8}, "structure": {"cell": {"a": 8.468, "b": 14.659, "c": 8.459, "beta": 109.53}, "sites": [["K", "2a", 0, 0, 0], ["K", "4g", 0, 0.329, 0], ["K", "4h", 0, 0.1655, 0.5], ["Na", "2d", 0, 0.5, 0.5], ["I", "4i", 0.2627, 0, 0.7432], ["I", "8j", 0.2396, 0.3402, 0.7406]], "relaxed_in": "r²SCAN+rVV10", "before_relaxation": {"source": "a calculated one from the Alexandria database", "space_group": "C2/m", "cell": {"a": 8.646, "b": 14.994, "c": 8.641, "beta": 109.58}, "sites": [["K", "2a", 0, 0, 0], ["K", "4g", 0, 0.3306, 0], ["K", "4h", 0, 0.1663, 0.5], ["Na", "2d", 0, 0.5, 0.5], ["I", "4i", 0.2626, 0, 0.7407], ["I", "8j", 0.2402, 0.3403, 0.7418]]}}, "notes_on_the_results": {"notes": ["The relaxed crystal is itself among the listed phases, one from Alexandria.", "No moments survive from a start with parallel spins.", "The band gap is direct, at Γ."], "on_the_method": {"known_error": "On compounds with a large volume per atom in our tests, it missed measured formation enthalpies by 0.06 eV per atom and volumes by 1.7% on average. Its competing phases and elements may have used any of our builds. Put on one zero, their energies agreed within 0.13 meV per atom in nine of ten, but about one magnetic run in fifty ended in another state."}}, "run_times": {"relaxation_and_ground_state": ["The learned potential PET-MAD, first guess at the structure, which DFT may not use (12 atoms): 16 s on 4 vCPUs (AMD EPYC).", "Our DFT code, r²SCAN+rVV10 single point, 2 runs (12 atoms): 15 s (18 k-points) and 31 s (3×3×3 k-mesh, spin-polarised) on 4 vCPUs (Intel Xeon).", "Our DFT code, r²SCAN+rVV10 relaxation, 2 runs (12 atoms): 14 s (3×3×3 k-mesh, 5 steps) and 16 s (100 k-points, 2 steps) on 16 vCPUs (Intel Xeon).", "Our DFT code, r²SCAN+rVV10 single point with band energies (12 atoms, 3×3×3 k-mesh, bands at 75 k-points): 15 s on 16 vCPUs (Intel Xeon).", "Our DFT code, r²SCAN+rVV10 single point with band energies (12 atoms, 3×3×3 k-mesh, bands at 5 k-points): 11 s on 4 vCPUs (Intel Xeon).", "Our DFT code, r²SCAN+rVV10+SOC single point with band energies, 2 runs (12 atoms, 18 k-points): 16 s (bands at 9 k-points) and 27 s (with a search for the band edges over many further k-points) on 16 vCPUs (Intel Xeon).", "Together these used 28 vCPU-minutes."]}}